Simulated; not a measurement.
{"formula": "CsK(ClO4)2", "space_group": "R-3m", "property": "elastic stiffness", "method": {"name": "r²SCAN, from the stresses under strains of about 1% with the atoms relaxed, at 0 K", "program": "dft", "known_error": "In our tests of r²SCAN on semiconductors and insulators without moments, the bulk modulus was typically 6% from the measured one (167 crystals), and the shear modulus 4%, mostly too high (57)."}, "notes": ["The constants are the independent ones, in Voigt's notation, with x along a and y in the plane of a and b.", "The first three moduli are a polycrystal's, as Hill's means of Reuss's and Voigt's bounds, and they give the sound speeds and the Debye temperature. The hydrostatic bulk modulus is a single crystal's, in the limit of zero pressure. The minimum conductivity is Cahill's estimate of what vibrations alone would carry in the same solid fully disordered, at high temperature, and isn't the crystal's.", "An elastically stable crystal can still have unstable vibrations.", "The remaining notes are on the crystal's structure and ground state.", "The gap in r²SCAN is typically 20 to 30% too narrow, by our tests."], "caution": "Some of these results are doubtful; see the notes after them.", "structure": {"cell": {"a": 5.724, "c": 21.769}, "sites": [["Cs", "3a", 0, 0, 0], ["K", "3b", 0, 0, 0.5], ["Cl", "6c", 0, 0, 0.2342], ["O", "6c", 0, 0, 0.1678], ["O", "18h", 0.1377, 0.8623, 0.2569]], "relaxed_in": "r²SCAN", "starting_structure": "a calculated one from the Materials Project"}, "values": {"bulk_modulus_GPa": 16.4, "shear_modulus_GPa": 6.2, "young_modulus_GPa": 16.6, "poisson_ratio": 0.33, "elastically_stable": true, "elastic_constants_GPa": {"C11": 25.2, "C12": 12.5, "C13": 14.2, "C33": 17.4, "C44": 11.0, "C14": 3.7}, "density_g_per_cm3": 2.99, "hydrostatic_bulk_modulus_GPa": 16.1, "bulk_modulus_bounds_GPa": [16.1, 16.6], "shear_modulus_bounds_GPa": [5.0, 7.5], "universal_anisotropy_index": 2.6, "bulk_over_shear_modulus": 2.63, "young_moduli_along_x_y_z_GPa": [12.0, 12.0, 6.7], "linear_compressibilities_along_x_y_z_per_TPa": [12.7, 12.7, 36.8], "longitudinal_sound_speed_km_per_s": 2.87, "transverse_sound_speed_km_per_s": 1.44, "mean_sound_speed_km_per_s": 1.62, "debye_temperature_K": 187, "minimum_lattice_thermal_conductivity_W_per_m_K": 0.48}, "ground_state": {"method": "r²SCAN", "program": "dft", "energy_above_hull_meV_per_atom": 21, "magnetic_order": "none"}, "notes_on_the_results": {"notes": ["The crystal is so anisotropic that its polycrystal's shear modulus, and what follows from that, is only a rough guide."]}, "run_times": {"this_property": ["r²SCAN relaxation in a fixed cell for the elastic constants, 3 runs (12 atoms, 108 k-points, 5 steps): 13 to 19 s each on 16 vCPUs (AMD EPYC), summing to 46 s.", "r²SCAN relaxation in a fixed cell for the elastic constants, 2 runs (12 atoms, 108 k-points): 9 s (3 steps) and 35 s (5 steps) on 4 vCPUs.", "Together these used 15 vCPU-minutes."]}}